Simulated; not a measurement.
{"film": "RuAl", "face": "RuAl(100)", "precursor": "Ru(dmbd)(CO)3", "co_reactants": ["Al(C2H5)3"], "abbreviations": {"dmbd": "2,3-dimethylbutadiene, C6H10"}, "about": "A calculated cycle of thermal atomic layer deposition (ALD), in growth on one face of the film itself, so it says nothing of nucleation on another material. Its values are calculated, and use a measurement only where they say so. The precursor and the process may never have been tried, and volatility wasn't calculated. * marks an adsorbed species, (g) a gas and (s) a solid. Formulas show which atoms are joined, and no multiple bonds.", "caveat": "In rev-vdW-DF2's tests of this slab with Cl, CO and an adatom, a finer k-mesh than the energies' moved an energy of adsorption by up to 0.02 eV (0.9%), a wider cell (where the site was the same) by 0.02 eV (0.9%), and more held layers by 0.02 eV (1.2%), where the percentages are of those energies' mean size.", "series": ["Thermal ALD on RuAl(100) with Al(C2H5)3, in which the metal's precursor changes", "Thermal ALD on RuAl(100) from Ru(dmbd)(CO)3, in which the co-reactant changes", "Thermal ALD from Ru(dmbd)(CO)3 and Al(C2H5)3, in which the film or its face changes"], "conditions": "Ru(dmbd)(CO)3 at 10 Pa for 2 s, then Al(C2H5)3 at 100 Pa for 10 s, each followed by 5 s in vacuum. Single Al(C2H5)3 units are in equilibrium with larger molecules, which are taken to land as such units with no barrier.", "method": {"slab": "The slab was cut from the crystal at rev-vdW-DF2's lattice (a = 2.993 Å), and is 8.8 Å thick, with its lowest 57% of atoms held and Al outermost. In rev-vdW-DF2 it had the lowest surface energy of 8 endings of 5 low-index faces that aren't polar, each in its smallest cell, at chemical potentials midway between those of the film's equilibria with its two neighbouring solids.", "dft": "Plane-wave PAW DFT in our DFT code. Each adsorbed fragment and each step was calculated alone on a slab about 11 to 14 Å wide. Learned potentials proposed poses and paths, and rev-vdW-DF2 gave the structures and the adsorbates' harmonic vibrations. r²SCAN+rVV10, optB88-vdW and RPBE are single points on those. optB88-vdW is close kin to rev-vdW-DF2, so their agreement shows little. RPBE has no dispersion, and can leave a molecule unbound on those structures, which acts as a false barrier to its landing, so its kinetics means little for bulky precursors.", "network": "The steps were listed by rule: the loss of each ligand, the scissions of small fragments, chosen transfers of H and of ligands, and the ways to volatile products. A step outside that list may be faster. A metal complex or silane that any of our cycles doses is taken only in the pose in which it lands, even where a step makes it on the face. Some have a form that is lower by 0.2 to about 2 eV, so such a step can be far too slow. A larger ligand breaks down only by the one or two routes that a rough search with the learned potential PET-MAD found easiest, and takes H in one order. That choice matters: for one Ru precursor, adding other cycles' carbon fragments cut the growth 7 to 600 times, and the precursor's own deposition thousands of times. The co-reactant by itself runs on all this cycle's steps, which depend on the precursor's ligands, so its own deposit, and whether growth counts as self-limited, can differ greatly between cycles on one face.", "rates": "Harmonic transition-state theory, on the adsorbates' own modes less a saddle's lowest, with those under 50 cm⁻¹ raised to that, and ideal gases with their full entropy. There's no tunnelling, and equivalent paths count once. Diffusion and a molecule's landing in its adsorbed state are assumed to have no barrier. An atom joins or leaves a solid, with no barrier, as a bare adatom. On a flat face a lone one usually lies well above the solid, so the last ligand may leave more easily at a real step or island. A metal atom can also do so with one of the face's O, as at a kink, and in a further run with one halogen. Either can give etching, which may or may not be real. Where DFT's layers of a compound film's own elements, or of Al or Zn, gather into islands, atoms also pass straight between those and the solids, which can speed etching as well as growth, though a step's values are a lone adatom's. Other atoms first have to leave theirs.", "simulation": "Our own mean-field rate equations, with 15 sites a nm² and nothing fitted to measurements, ran from the clean face for up to 100 cycles. Residues can go on building up for thousands, so even a growth that isn't marked as still changing may later fall, or stop. By-products never return, one with a metal, Si or B but no C or H leaves no faster than its vapour pressure in that functional allows (where it isn't also a reactant, and the calculated solids and 100 Pa of O2 can make it up; RPBE's is often many powers of ten above the others', and can give false etching), and the face keeps its structure. In a cycle, residues stay on top and block the face, and a solid that their chemical potentials favour is only noted. The precursor was also run by itself, on the steps that all its cycles on this face share, and once more with its metal's carbides, nitrides, oxides and phosphides free to grow and one atomic layer of the film within reach. Any carbon of its own can also become graphite, with no barrier, in a third such run, and in no other. In those three its own O, and its N except on a nitride, are crowded as its other fragments are. No other solid has a surface of its own, so the model can miss the growth of an oxide that ends a real window. The cycles ended sooner only where they repeated exactly, or were very slow to integrate. Any others are marked as still changing if their deposit varied by over 5% plus 0.005 atoms a nm² in the last 30, unless they swing. A swing's mean can depend on the time steps. The metal and each calculated compound of the film's two elements can grow, with no barrier to nucleation or to mixing, though a bare metal atom reaches a compound only through its pure solid, and one atomic layer of the earlier film can react in each cycle, or in the whole of a reactant's run by itself. Many windows rest on that depth. Bare foreign adatoms that are under 1e-20 a site name no solid, unless the face also holds islands of them, or bare carbon chains.", "crowding": "A fragment's binding weakens as in DFT's layers of it, or of one with the same two or more atoms other than H, and steeply beyond the densest, which a small cell can make too sharp for a large ligand. Any other, and NH3, is raised by the layer's spreading pressure times its van der Waals footprint, and if it's volatile by at most its binding. Any attraction in DFT's layers is left out, unless single atoms gather into islands. A gas with a calculated vapour pressure counts as volatile above 1e-4 Pa, a sharp switch that can itself start or stop the growth. Only this cycle's own layers lend their curves, so another cycle on this face may crowd the same fragment differently. A molecule that may lie on top of the layer takes almost no room, so one that evaporates slowly can pile up past a layer. A metal complex's saddle is raised as its reactants are, and any other by the mean of its two sides. There are no hydrogen bonds between unlike species, so NH3 and H2O are hindered too much. In 5678 of our rev-vdW-DF2 calculations of a fragment or a saddle in a layer of another, made after this rule was chosen, the mean rise was 0.52 eV, and 0.80 eV by this rule, whose mean error was 0.50 eV (77% of the rises' mean size). 40% of those layers were of O, CO, Cl or F, and 75% on pure metals. A full layer can jam, since a step's products need their whole size in it, which can give a false lack of growth. Growth can be very sensitive to those sizes: making one residue 7% smaller cut one cycle's a hundredfold, and giving fragments that differ only in H their own sizes, in place of one, moved some onsets by over 200 K, in several functionals alike. The model also assumes that H crowds only H, that bare metal atoms crowd only each other, that a co-reactant's own O, N, halogen, Si, B, Al or Zn species crowd only each other (but for O beside a halide or oxide precursor), and that all the rest crowd each other. In DFT's layers those groups do crowd each other. The assumption stands in for a real layer's defects and for reactions on top of it, so the groups' amounts can add up to more than a real face holds. One further run has a single group. Where a layer was calculated in two cells, and its lone fragment binds more strongly in the wider one than in the narrower, that gain is left out, as is any smaller repulsion."}, "checks_against_measurements": ["This model missed our pass mark against published processes (70% of each outcome right, and temperatures within 50 K, better than guessing their median and 75% in order). So did an earlier version, whose cases guided its changes. It ran at its own doses, on flat faces, and is fitted to no case, but wasn't built blind to any. Growth counted, self-limited or not, at any temperature that the paper tried, unless one foreign solid stayed favoured. The figures are rev-vdW-DF2's. Its new cases are too few for a pass. Of 6 processes that grew the metal, it grew it in 3, but all of those are just old cases with one more dose. In 6 that grew an oxide or a nitride, it grew no metal, but nothing else either. For 7 precursors, its temperatures of decomposition were a mean 219 K from the published ones (42% of the absolute temperature; +162 K with its sign), or 120 K (23%; +40 K) if their carbon can become graphite, against 85 K for guessing their median. Many of the published ones are only upper bounds, and one is disputed. On the old cases, which are no test of the changes, it grew the metal in 19 of the 24 that did (RPBE in 4, and rev-vdW-DF2 in 2 if every adsorbate crowds every other), and wrongly in 3 of the 11 that didn't. It was off by 78 K (16%; +58 K) in 18 lowest reported temperatures of growth, against 47 K for guessing, and by 267 K (50%; +255 K) in 8 of decomposition, or 126 K (24%; +37 K) with graphite, against 86 K. Temperatures outside 50 to 650 °C count as those ends, and without graphite 9 of the 15 precursors didn't decompose below 650 °C. Most of the processes that grew the metal burn the ligands of Ru, Rh or Ir, and none confirms the model's growth from a chloride, or of a silicide or an aluminide.", "Against the tabulated enthalpies of 26 whole reactions of 12 precursors (halides, carbonyls and RuO₄), for each molecule of precursor, the mean absolute error was 1.57 eV (47% of the mean size) in rev-vdW-DF2, 1.59 (47%) in r²SCAN+rVV10, 1.94 (57%) in optB88-vdW and 1.76 (52%) in RPBE. Every one was too far uphill in every method, so the methods' spread doesn't show this error. VASP repeated three of them in all but RPBE, and was a further 0.05 to 0.36 eV uphill (2% to 13% of the error). In rev-vdW-DF2, 93 differences between them of over 0.3 eV (5.1 on average) were 15% off, and 95% had the right sign. So rev-vdW-DF2 missed our pass mark (0.5 eV and 15%). For 3 that burn two precursors' ligands, the mean absolute error was 5.53 eV (8.9% of the mean size) in rev-vdW-DF2, 4.46 (7.1%) in r²SCAN+rVV10, 5.67 (9.1%) in optB88-vdW and 4.88 (7.8%) in RPBE. So rev-vdW-DF2 missed our pass mark (the same).", "Against 15 barriers of small molecules on Ru, Rh, Ir and NiAl, derived from measurements (three are those of functionals that match molecular beams, one of them RPBE), the mean absolute error was 0.41 eV (46% of the mean size) in rev-vdW-DF2, 0.50 (55%) in r²SCAN+rVV10, 0.35 (39%) in optB88-vdW and 0.16 (18%) in RPBE. On average rev-vdW-DF2 put the 7 from the gas 0.56 eV (77%) too low, the 5 splittings on the surface 0.29 eV (31%) too low and the 3 recombinations 0.28 eV (22%) too high. In rev-vdW-DF2, 29 differences between them of over 0.2 eV (0.87 on average) were 58% off, and 86% had the right sign. So rev-vdW-DF2 missed our pass mark (0.2 eV and 25%, with differences under 50% off and 85% right in sign). RPBE met it. Trends between faces are barely tested. No measured case had a halogen, a precursor or a large ligand, or was on Mo or a silicide.", "Against 9 binding energies of H, O and small molecules on Ru, Rh and Ir, derived from measurements, the mean absolute error was 0.33 eV (29% of the mean size) in rev-vdW-DF2, 0.49 (43%) in r²SCAN+rVV10, 0.33 (29%) in optB88-vdW and 0.29 (25%) in RPBE. In rev-vdW-DF2, all of them were too strong. RPBE's error is mostly that of NH₃ and two alkanes, which it binds too weakly or not at all. In rev-vdW-DF2, 7 differences between them of over 0.2 eV (0.61 on average) were 25% off, and 100% had the right sign. So rev-vdW-DF2 missed our pass mark (0.2 eV and 25%, with differences under 50% off and 85% right in sign). Trends between faces are barely tested. No measured case had a halogen, a precursor or a large ligand, or was on Mo or a compound."], "this_network": {"fragments": 68, "steps": {"with a saddle": 94, "with no saddle on their lowest proposed path": 1, "with an estimated top": 1}, "layers": 14}, "how_steps_are_given": "All are for the bare face, and count from reactants that lie apart, so crowding changes them. A rate is the constant times each reactant's coverage, and a landing's is for one site at its dose's pressure. The lists of fastest steps rank only scissions, chosen transfers and desorption, and not additions or most other reverse steps, which may be faster.", "cycle": {"simulation": "rev-vdW-DF2's at 400 °C", "outcome": "unlimited growth, off the film's composition, with solid C favoured; the co-reactant by itself, from the clean face, goes on depositing its own metal", "its last cycle's balance for each Ru atom, to two figures, without traces but with side reactions, which an endless supply of gas can make huge": "Ru(dmbd)(CO)3(g) + 110000 Al(C2H5)3(g) → 0.1 Ru4Al13(s) + 0.57 RuAl6(s) + 110000 Al(s) + 0.99 dmbd(g) + 330000 C2H4(g) + 2200 C2H6(g) + 0.14 C2H2(g) + 3 CO(g) + 160000 H2(g)", "route": "One closed route along that cycle's net flows, for one unit of RuAl6. Others run beside it, so its net reaction needn't be the balance.", "net": {"reaction": "Ru(dmbd)(CO)3(g) + 6 Al(C2H5)3(g) → RuAl6(s) + dmbd(g) + 9 C2H4(g) + 9 C2H6(g) + 3 CO(g)", "electronic energy, and free energy at 200, 300 and 400 °C with each gas at 1 bar, in eV": {"rev-vdW-DF2": [1.81, -7.8, -9.67, -11.48], "r²SCAN+rVV10": [2.19, -7.42, -9.29, -11.11], "optB88-vdW": [2.51, -7.11, -8.97, -10.79], "RPBE": [-0.25, -9.87, -11.73, -13.55]}, "by_other_methods": {"about": "Enthalpy at 298 K, partly from measurement. The gases and the solid's free atoms are in each method, in Gaussians, with rev-vdW-DF2's vibrations. The atoms condense by their elements' measured enthalpies of sublimation (CRC Handbook, 2000), and a compound forms from its elements in rev-vdW-DF2. It has no spin–orbit coupling, whose lowering of a heavy atom would put deposition further downhill. No rate or simulation uses it. Against the tabulated enthalpies of 12 reductions of gaseous halides and oxides by H₂, the mean absolute error was 0.46 eV (20% of the mean size) in ωB97M-V, 0.55 (23%) in ωB97M(2) and 0.35 (15%) in CCSD(T). So ωB97M-V missed our pass mark (0.5 eV and 15%). On the 26 reactions by which the slabs' methods were checked, the mean absolute error was 0.72 eV (21% of the mean size) in ωB97M-V, 0.85 (25%) in ωB97M(2) and 0.32 (9.4%) in CCSD(T). On the 3 that burn ligands, the mean absolute error was 1.68 eV (2.7% of the mean size) in ωB97M-V, 1.68 (2.7%) in ωB97M(2) and 0.32 (2.1%) in CCSD(T) (on the 1 that gave a value). No scored case had Rh or Ir.", "enthalpy_at_25_°C_eV": {"CCSD(T)": 0.43, "ωB97M-V": 1.06, "ωB97M(2)": 1.66}}}, "doses": [{"dose": "Ru(dmbd)(CO)3", "sum": "Ru(dmbd)(CO)3(g) → Ru(CO)2* + dmbd(g) + CO(g)", "steps": [{"step": "Ru(dmbd)(CO)3(g) → Ru(dmbd)(CO)3*", "rev-vdW-DF2": [-1.4, 0.0, 3.7, 3.7, 3.6], "r²SCAN+rVV10": [-1.39, 0.0, 3.7, 3.7, 3.6], "optB88-vdW": [-1.59, 0.0, 3.7, 3.7, 3.6], "RPBE": [0.14, 0.14, -3.8, -3.5, -3.2]}, {"step": "Ru(dmbd)(CO)3* → Ru(CO)3* + dmbd*", "note": "Its top is the highest of several saddles.", "rev-vdW-DF2": [-2.62, 6.9, 7.9, 8.5], "r²SCAN+rVV10": [-2.54, 0.56, 6.5, 7.5, 8.3], "optB88-vdW": [-2.57, 6.9, 7.8, 8.5], "RPBE": [-2.78, 0.41, 8.1, 8.9, 9.4], "bonds_at_the_saddle": "Ru–C 2.21 Å", "log10_prefactor": 12.5}, {"step": "dmbd* → dmbd(g)", "rev-vdW-DF2": [2.01, 2.01, -3.0, 0.6, 3.2], "r²SCAN+rVV10": [1.93, 1.93, -2.3, 1.3, 3.7], "optB88-vdW": [2.09, 2.09, -3.9, -0.1, 2.6], "RPBE": [0.9, 0.9, 8.8, 10.4, 11.5], "log10_prefactor": 18.3}, {"step": "Ru(CO)3* → Ru(CO)2* + CO*", "rev-vdW-DF2": [0.96, 1.55, -3.7, -0.9, 1.1], "r²SCAN+rVV10": [1.18, 1.76, -6.0, -2.8, -0.6], "optB88-vdW": [0.87, 1.52, -3.4, -0.7, 1.2], "RPBE": [0.83, 1.77, -6.1, -2.9, -0.6], "bonds_at_the_saddle": "Ru–C 3.48 Å", "log10_prefactor": 12.7}, {"step": "CO* → CO(g)", "rev-vdW-DF2": [0.86, 0.86, 6.8, 8.2, 9.2], "r²SCAN+rVV10": [0.86, 0.86, 6.7, 8.2, 9.1], "optB88-vdW": [0.88, 0.88, 6.6, 8.0, 9.0], "RPBE": [0.59, 0.59, 9.6, 10.5, 11.1], "log10_prefactor": 15.7}]}, {"dose": "Al(C2H5)3", "sum": "6 Al(C2H5)3(g) + Ru(CO)2* → RuAl6(s) + 9 C2H4(g) + 9 C2H6(g) + 2 CO(g)", "steps": [{"step": "Al(C2H5)3(g) → Al(C2H5)3*", "times": "6", "rev-vdW-DF2": [-1.69, 0.0, 4.9, 4.8, 4.8], "r²SCAN+rVV10": [-1.89, 0.0, 4.9, 4.8, 4.8], "optB88-vdW": [-1.69, 0.0, 4.9, 4.8, 4.8], "RPBE": [-0.3, 0.0, 1.1, 0.7, 0.5]}, {"step": "Al(C2H5)3* → Al(C2H5)2* + C2H5*", "times": "6", "rev-vdW-DF2": [0.29, 0.79, 5.4, 6.8, 7.8], "r²SCAN+rVV10": [0.48, 0.95, 3.7, 5.4, 6.6], "optB88-vdW": [0.25, 0.74, 5.9, 7.2, 8.2], "RPBE": [0.01, 0.7, 6.3, 7.6, 8.5], "bonds_at_the_saddle": "Al–C 3.75 Å", "log10_prefactor": 13.7}, {"step": "Al(C2H5)2* → Al(C2H5)* + C2H5*", "times": "6", "rev-vdW-DF2": [0.24, 0.5, 7.5, 8.4, 9.0], "r²SCAN+rVV10": [0.82, 4.1, 5.6, 6.6], "optB88-vdW": [0.23, 0.45, 8.0, 8.8, 9.4], "RPBE": [0.19, 0.63, 6.2, 7.3, 8.1], "bonds_at_the_saddle": "Al–C 3.59 Å", "log10_prefactor": 12.8}, {"step": "Ru(CO)2* → Ru(CO)* + CO*", "rev-vdW-DF2": [1.45, 2.0, -8.7, -5.1, -2.5], "r²SCAN+rVV10": [1.65, 2.22, -11.1, -7.0, -4.2], "optB88-vdW": [1.36, 1.98, -8.6, -5.0, -2.4], "RPBE": [1.35, 2.21, -11.0, -7.0, -4.1], "bonds_at_the_saddle": "Ru–C 3.40 Å", "log10_prefactor": 12.5}, {"step": "Al(C2H5)* → Al* + C2H5*", "times": "6", "rev-vdW-DF2": [-0.23, 0.14, 10.9, 11.1, 11.3], "r²SCAN+rVV10": [-0.06, 0.36, 8.5, 9.2, 9.6], "optB88-vdW": [-0.3, 0.06, 11.7, 11.8, 11.9], "RPBE": [-0.33, 0.2, 10.3, 10.6, 10.9], "bonds_at_the_saddle": "Al–C 3.08 Å", "log10_prefactor": 12.3}, {"step": "C2H5* → C2H4* + H*", "times": "9", "rev-vdW-DF2": [0.47, 1.22, 1.1, 3.2, 4.7], "r²SCAN+rVV10": [0.74, 1.33, 0.0, 2.3, 3.9], "optB88-vdW": [0.39, 1.21, 1.3, 3.4, 4.9], "RPBE": [0.5, 1.26, 0.7, 2.9, 4.4], "bonds_at_the_saddle": "C–H 2.02 Å", "log10_prefactor": 14.0}, {"step": "C2H5* + H* → C2H6*", "times": "9", "rev-vdW-DF2": [-0.05, 1.35, -1.5, 1.0, 2.8], "r²SCAN+rVV10": [-0.27, 1.17, 0.5, 2.7, 4.2], "optB88-vdW": [0.04, 1.53, -3.3, -0.5, 1.5], "RPBE": [-0.2, 1.51, -3.1, -0.3, 1.6], "bonds_at_the_saddle": "C–H 1.53 Å", "log10_prefactor": 12.9}, {"step": "C2H4* → C2H4(g)", "times": "9", "rev-vdW-DF2": [0.94, 0.94, 6.8, 8.5, 9.7], "r²SCAN+rVV10": [0.81, 0.81, 8.2, 9.6, 10.6], "optB88-vdW": [1.02, 1.02, 6.0, 7.8, 9.1], "RPBE": [0.5, 0.5, 11.5, 12.4, 12.9], "log10_prefactor": 16.8}, {"step": "C2H6* → C2H6(g)", "times": "9", "rev-vdW-DF2": [0.2, 0.2, 11.9, 12.1, 12.2], "r²SCAN+rVV10": [0.21, 0.21, 11.8, 12.0, 12.1], "optB88-vdW": [0.25, 0.25, 11.4, 11.7, 11.8], "RPBE": [-0.08, 0.0, 13.0, 13.1, 13.1], "log10_prefactor": 13.9}, {"step": "Ru(CO)* → Ru* + CO*", "rev-vdW-DF2": [1.42, 1.91, -8.1, -4.6, -2.2], "r²SCAN+rVV10": [1.49, 1.99, -9.0, -5.4, -2.8], "optB88-vdW": [1.35, 1.91, -8.1, -4.6, -2.2], "RPBE": [1.37, 2.17, -10.9, -7.0, -4.2], "bonds_at_the_saddle": "Ru–C 3.42 Å", "log10_prefactor": 12.2}, {"step": "CO* → CO(g)", "times": "2", "values": "as above"}, {"step": "Ru* → Ru(s)", "reaction_energy_eV": {"rev-vdW-DF2": -1.54, "r²SCAN+rVV10": -1.83, "optB88-vdW": -1.37, "RPBE": -1.11}}, {"step": "4/13 Ru(s) + Al* → 1/13 Ru4Al13(s)", "times": "13/4", "reaction_energy_eV": {"rev-vdW-DF2": -1.43, "r²SCAN+rVV10": -1.78, "optB88-vdW": -1.38, "RPBE": -1.39}}, {"step": "1/11 Ru4Al13(s) + Al* → 4/11 RuAl6(s)", "times": "11/4", "reaction_energy_eV": {"rev-vdW-DF2": -0.8, "r²SCAN+rVV10": -1.06, "optB88-vdW": -0.71, "RPBE": -0.76}}]}]}, "competing_reactions": {"fastest_steps_of_each_reactant_and_ligand": {"Ru(dmbd)(CO)3*": [{"step": "Ru(dmbd)(CO)3* → Ru(CO)3* + dmbd*", "values": "as above"}, {"step": "Ru(dmbd)(CO)3* → Ru(dmbd)(CO)3(g)", "rev-vdW-DF2": [1.4, 1.4, 4.1, 6.7, 8.5], "r²SCAN+rVV10": [1.39, 1.39, 4.2, 6.8, 8.5], "optB88-vdW": [1.59, 1.59, 2.1, 5.0, 7.0], "RPBE": [-0.14, 0.0, 13.0, 13.1, 13.1], "log10_prefactor": 19.0}, {"step": "Ru(dmbd)(CO)3* → Ru(CH3C(CH2)C(CH2)CH2)(CO)3* + H*", "note": "Its top is the highest of several saddles.", "rev-vdW-DF2": [-0.94, 0.89, 3.9, 5.4, 6.4], "r²SCAN+rVV10": [-0.75, 0.91, 3.7, 5.2, 6.2], "optB88-vdW": [-0.93, 0.95, 3.4, 4.9, 6.0], "RPBE": [-0.72, 1.11, 1.7, 3.5, 4.8], "bonds_at_the_saddle": "C–H 1.54 Å", "log10_prefactor": 13.2}], "Al(C2H5)3*": [{"step": "Al(C2H5)3* → Al(C2H5)2* + C2H5*", "values": "as above"}, {"step": "Al(C2H5)3* → Al(C2H5)3(g)", "rev-vdW-DF2": [1.69, 1.69, 2.0, 5.0, 7.1], "r²SCAN+rVV10": [1.89, 1.89, -0.1, 3.2, 5.6], "optB88-vdW": [1.69, 1.69, 2.0, 5.0, 7.1], "RPBE": [0.3, 0.3, 13.0, 13.1, 13.1], "log10_prefactor": 19.9}], "dmbd*": [{"step": "dmbd* → CH3C(CH2)C(CH2)CH2* + H*", "rev-vdW-DF2": [0.31, 1.35, -0.1, 2.1, 3.7], "r²SCAN+rVV10": [1.42, -0.8, 1.5, 3.2], "optB88-vdW": [0.23, 1.42, -0.8, 1.5, 3.2], "RPBE": [0.35, 1.53, -2.0, 0.5, 2.3], "bonds_at_the_saddle": "C–H 1.63 Å", "log10_prefactor": 14.0}, {"step": "dmbd* → dmbd(g)", "values": "as above"}], "CO*": [{"step": "CO* → CO(g)", "values": "as above"}, {"step": "CO* → C* + O*", "rev-vdW-DF2": [-0.47, 0.68, 4.5, 5.7, 6.5], "r²SCAN+rVV10": [-0.29, 0.87, 2.5, 4.0, 5.1], "optB88-vdW": [-0.59, 0.61, 5.3, 6.3, 7.0], "RPBE": [-0.27, 1.0, 1.1, 2.9, 4.1], "bonds_at_the_saddle": "C–O 2.13 Å", "log10_prefactor": 11.7}], "C2H5*": [{"step": "C2H5* → C2H4* + H*", "values": "as above"}, {"step": "C2H5* → CH3CH* + H*", "rev-vdW-DF2": [0.83, 1.86, -5.5, -2.3, 0.0], "r²SCAN+rVV10": [1.1, 1.93, -6.2, -2.9, -0.5], "optB88-vdW": [0.76, 1.96, -6.5, -3.2, -0.8], "RPBE": [0.85, 2.0, -6.9, -3.4, -1.0], "bonds_at_the_saddle": "C–H 1.53 Å", "log10_prefactor": 14.1}, {"step": "C2H5* → CH2* + CH3*", "rev-vdW-DF2": [0.43, 2.32, -10.3, -6.1, -3.2], "r²SCAN+rVV10": [0.6, 2.43, -11.5, -7.1, -4.0], "optB88-vdW": [0.34, 2.29, -10.0, -5.8, -2.9], "RPBE": [0.4, 2.38, -11.0, -6.7, -3.6], "bonds_at_the_saddle": "C–C 2.31 Å", "log10_prefactor": 14.3}]}, "the_precursor_alone": {"gases_given_off_less_taken_up_per_nm2": {"dmbd(g)": 2.4, "H2(g)": 0.6, "CH2CCH2(g)": 0.079, "C2H2(g)": 0.02, "CH3(g)": 0.012}, "left_on_each_nm2": {"Ru(CO)*": 0.059, "CHCC*": 0.057}, "one_of_its_routes": "Ru(dmbd)(CO)3(g) → Ru(CO)2* + dmbd(g) + CO(g)", "steps": [{"step": "Ru(dmbd)(CO)3(g) → Ru(dmbd)(CO)3*", "values": "as above"}, {"step": "Ru(dmbd)(CO)3* → Ru(CO)3* + dmbd*", "values": "as above"}, {"step": "dmbd* → dmbd(g)", "values": "as above"}, {"step": "Ru(CO)3* → Ru(CO)2* + CO*", "values": "as above"}, {"step": "CO* → CO(g)", "values": "as above"}]}, "by_thermodynamics": {"Ru(dmbd)(CO)3": {"reaction": "2 RuAl(s) + Ru(dmbd)(CO)3(g) → Al2O3(s) + 3 Ru(s) + 13/2 C(s) + 5/2 CH4(g)", "electronic energy, and free energy at 200, 300 and 400 °C with each gas at 1 bar, in eV": {"rev-vdW-DF2": [-11.06, -11.17, -11.17, -11.16], "r²SCAN+rVV10": [-11.71, -11.82, -11.82, -11.81], "optB88-vdW": [-11.53, -11.64, -11.64, -11.63], "RPBE": [-8.08, -8.19, -8.19, -8.18]}}, "Al(C2H5)3": {"reaction": "2 RuAl(s) + Al(C2H5)3(g) → Ru2Al3(s) + 9/4 C(s) + 15/4 CH4(g)", "electronic energy, and free energy at 200, 300 and 400 °C with each gas at 1 bar, in eV": {"rev-vdW-DF2": [-3.03, -4.48, -4.75, -5.01], "r²SCAN+rVV10": [-3.25, -4.7, -4.97, -5.23], "optB88-vdW": [-2.88, -4.33, -4.6, -4.86], "RPBE": [-2.92, -4.37, -4.64, -4.9]}}}, "decomposition_in_the_gas": {"method": "Single points in Gaussian bases in our DFT code, on PBE0-D3(BJ) structures, for the single steps that a search with the learned potential OrbMol-v2 found likeliest. Saddles have transition-state theory's rates, and bonds that break without one a ceiling, from rejoining at every collision. The rates are for 10 Pa of the vapour in 100 Pa of N2, and are forward ones alone, so less is lost where the products rejoin. Surfaces, chains and routes of several steps aren't counted, and can be far faster. Against 5 measured rates of silanes' and aluminium alkyls' eliminations at high pressure, the rates were off by a mean factor of 18.1 in ωB97M-V, 19.8 in PBE0-D3(BJ) and 86.0 in r²SCAN-D4. As free-energy barriers, in ωB97M-V, 8 differences between them of over 0.2 eV (0.68 on average) were 29% off, and 100% had the right sign. So ωB97M-V missed our pass mark (tenfold, with differences under 50% off and 85% right in sign). No transition metal's rate was checked, nor the slowing at low pressure. These rates aren't in the simulation.", "Ru(dmbd)(CO)3": {"fastest_at_400_°C": "Ru(dmbd)(CO)3 → Ru(dmbd)(CO)2 + CO", "log10 of a ceiling on the calculated channels' forward rate per second at 200, 300 and 400 °C": {"ωB97M-V": [0.7, 3.8, 5.8], "PBE0-D3(BJ)": [-1.4, 2.1, 4.5], "r²SCAN-D4": [-1.9, 1.7, 4.2], "ωB97M(2)": [-1.0, 2.4, 4.8], "CCSD(T)": [0.2, 3.4, 5.5]}}, "Al(C2H5)3": {"fastest_at_400_°C": "Al(C2H5)3 → AlH(C2H5)2 + C2H4", "log10 of the calculated channels' forward rate per second at 200, 300 and 400 °C": {"ωB97M-V": [-1.5, 1.0, 2.8], "PBE0-D3(BJ)": [-0.8, 1.6, 3.3], "r²SCAN-D4": [0.5, 2.6, 4.2], "ωB97M(2)": [-2.0, 0.6, 2.4], "CCSD(T)": [-1.8, 0.8, 2.6]}}}}, "simulated_growth": {"about": "Simulated every 25 °C. Growth is the metal's atoms a nm² in the last cycle, and counts from 0.15. It's unlimited, as in chemical vapour deposition, if it's over 30 or if a dose of the precursor by itself still deposits over a quarter as much after 200 to 1,900 s of it, on the shared steps, which lack any traps or routes that this cycle's add. That deposit may then still be changing, by tenfold or more. What one reactant deposits otherwise is named at about that share, and etching is a net loss of the metal. Such rates assume an endless supply of gas. Self-limited growth needn't be saturated, since the cycle may clear the residues that stop a reactant by itself. A window is where growth is self-limited, the metal's share of the deposit is within 9 at.% of the film's, the precursor doesn't go on depositing with its residues, and no foreign solid is named. One is named only if it's favoured at the end of every dose (in unlimited growth, of the precursor's), among the elements and the incomplete set of compounds, nearly all binary, that were calculated. The face also has to hold over one atom a nm² of each of its foreign elements, even if only in whole ligands, so a solid may be favoured within a window too. Of several, the one that gains most for each of its atoms is named, though another may be more stable. All four functionals put every checked deposition from a halide, a carbonyl or RuO4 too far uphill, by about half of its enthalpy's mean size, so a lack of growth, or etching, may be false even where they agree.", "doubt": "Any metal from the precursor by itself grows at this compound face's rates, though it would soon cover the face, so such growth may be false. The precursor's carbon has no sink in the model's main runs, so any that stays shuts the face, and limits the growth by assumption. A lack of deposition by the precursor alone, or a window's upper end, is therefore no sign that it's stable. In the other limit, if its carbon can also become graphite with no barrier, which may be too easy, the precursor alone first goes on depositing at 425 °C in rev-vdW-DF2. Only bare C atoms and chains become graphite, so any other fragments can jam the face, and delay that by over 100 K.", "rev-vdW-DF2": {"°C": [100, 150, 200, 250, 350], "Ru in a cycle": [0, 0, 0, 0, 0, 0.0087, 0.17], "Al in a cycle": [0.017], "Ru from the precursor alone, with no sink for its carbon": [0, 0, 0, 0, 0, 0, 0.056], "Ru from the precursor alone, if its residues can form solids, and its carbon graphite, with no barrier": [0, 0, 0, 0, 0, 0, 0.056], "atoms from Al(C2H5)3 alone, in one dose after a long exposure of the clean face": [0.11, 6.7, 140, 2000, 17000, 110000, 520000], "still_changing_in_the_last_cycle": "175, 225 and 350 °C", "C left in broken ligands by its first dose": [0.0071]}, "r²SCAN+rVV10": {"°C": [100, 150, 200, 250, 350], "Ru in a cycle": [0, 0, 0, 0, 0, 0, 0.0051], "Al in a cycle": [0, 0, 0.018], "Ru from the precursor alone, with no sink for its carbon": [0, 0, 0, 0, 0, 0, 0], "Ru from the precursor alone, if its residues can form solids, and its carbon graphite, with no barrier": [0, 0, 0, 0, 0, 0, 0], "atoms from Al(C2H5)3 alone, in one dose after a long exposure of the clean face": [0, 0.42, 12, 190, 2000, 15000, 86000], "still_changing_in_the_last_cycle": "275 to 325 °C", "C left in broken ligands by its first dose": [0.0068, 0.019]}, "optB88-vdW": {"°C": [100, 150, 200, 250, 350], "Ru in a cycle": [0, 0, 0, 0, 0, 0.011, 0.21], "Al in a cycle": [0], "Ru from the precursor alone, with no sink for its carbon": [0, 0, 0, 0, 0, 0, 0.067], "Ru from the precursor alone, if its residues can form solids, and its carbon graphite, with no barrier": [0, 0, 0, 0, 0, 0, 0.067], "atoms from Al(C2H5)3 alone, in one dose after a long exposure of the clean face": [0.043, 68, 1000, 9800, 66000, 350000], "still_changing_in_the_last_cycle": "175, 225 and 350 °C", "C left in broken ligands by its first dose": [0, 0, 0.015]}, "RPBE": {"outcomes": {"50 to 650 °C": "no growth of RuAl"}, "°C": [100, 150, 200, 250, 350], "Ru in a cycle": [0, 0, 0, 0, 0, 0, 0], "Al in a cycle": [0, 0, 0, 0, 0, 0, 0.0092], "Ru from the precursor alone, with no sink for its carbon": [0, 0, 0, 0, 0, 0, 0], "Ru from the precursor alone, if its residues can form solids, and its carbon graphite, with no barrier": [0, 0, 0, 0, 0, 0, 0], "still_changing_in_the_last_cycle": "625 to 650 °C", "C left in broken ligands by its first dose": [0, 0, 0, 0, 0, 0, 0], "at_400_°C_where_the_cycles_give_no_growth": {"left_on_each_nm2": {}, "most_limiting_step": "Ru(CO)* → Ru* + CO*, in the dose and purge of Al(C2H5)3. Its barrier on the bare face is 2.17 eV. Made ten times faster both ways, it raises the growth a few cycles later from 1.2e-07 to 4.5e-07, the most of 22 tried that pile up no residue. Over the last 20 of 200 more cycles the mean growth is 1e-06 with that haste, and 2.8e-07 without. It makes a bare adatom, which real growth may not need."}}}, "one_simulated_cycle": {"about": "Only the largest amounts are given.", "doses": [{"dose": "Ru(dmbd)(CO)3", "gases_given_off_less_taken_up": {"CO(g)": 0.28, "Ru(dmbd)(CO)3(g)": -0.17, "dmbd(g)": 0.17}, "left_after_its_purge": {"Al*": 8.5, "Ru(CO)*": 1.3}, "change_in_solids": {"Al(s)": -0.22, "RuAl6(s)": 0.037}}, {"dose": "Al(C2H5)3", "gases_given_off_less_taken_up": {"C2H4(g)": 57000, "H2(g)": 28000, "C2H6(g)": 380, "CO(g)": 0.23, "C2H2(g)": 0.024}, "left_after_its_purge": {"Ru(CO)2*": 2.6, "Ru(CO)*": 1.3}, "change_in_solids": {"RuAl6(s)": 0.062}}]}, "simulated_window_up_to_400_°C": {"rev-vdW-DF2": "none", "r²SCAN+rVV10": "none", "optB88-vdW": "none", "RPBE": "none", "agreement": "No functional has one.", "rev-vdW-DF2, if every adsorbate crowds every other": "none"}}